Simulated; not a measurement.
{"what": "Modifying a surface, as before an etch: added H, on bare Mo(100)", "coverage": "2 H atoms in the cell, which is 2.5 per nm², or 1/4 for each (1×1) cell of the unreconstructed face", "series": "The coverage changes, through 1, 2, 4, 6, 8, 12 and 16 in the cell.", "method": "Plane-wave PAW DFT in our DFT code, with a smooth cutoff centred on 570 eV, a shifted 4×4 mesh, a dipole correction, and Gaussian smearing of 0.2 eV, extrapolated to zero. Slabs and gases were relaxed in r²SCAN+rVV10. RPBE and rev-vdW-DF2 are single points on the r²SCAN+rVV10 structures and lattice, and of those only rev-vdW-DF2 has dispersion. The cell keeps the untreated lattice, so a modified layer can be strained. Energies have no zero-point, thermal or spin–orbit terms, and none is a barrier. Each slab's energy had a search for lower electronic states, spin-polarised ones included. Each gas is the lowest of a few shapes, in each functional's own lowest spin, which needn't be the measured ground state.", "starting_surface": "Mo₅₆, over 79.1 Å². The slab was cut from the bulk crystal, with 7 atomic layers. The lowest 2 are held at the bulk's places. It lacks any reconstruction that needs a larger cell or another number of atoms, which the real clean face can have.", "search": "Basin hopping with short anneals, on the learned potentials PET-MAD-XS and PET-MAD-S (1.6), which have no spin, tried 8,015 structures, with the added atoms on the surface, in its bonds and beneath it. The lowest structures with other added elements were also tried here, first on a learned potential. The structure shown was missed by this coverage's own search, and made from the lowest with another element in the added one's place. The surface's own atoms could move, but none was added or lost. A structure didn't count if a molecule had come off (but for a hydride that hydrogen bonds hold), if two like added atoms had bonded, if one lay among the held atoms, or if it stood over 6 Å above the starting top. DFT calculated 17 of them and relaxed 6, with PET-MAD-S choosing the optimiser's steps. The lowest in this cell needn't be the real surface's form, nor one that it can reach.", "known_errors": "This kind's check against measurements passed for structures, and missed for energies and levels. In r²SCAN+rVV10, 25 bond lengths of adatoms on metals, Si and Ge were off by a mean 1.3% (0.03 Å), and the commonest site was right in all 30 layers, though for I on Ni(100) the lowest structure was a rebuilt one, and not the measured overlayer. It overbound H, O, Cl and I on metals by a mean 12% of the bond to the free atom (0.41 eV in 14 cases, against a mark of 8%), and by 28% in the four with a halogen. On those 14, rev-vdW-DF2 erred by 12% and RPBE by 5%. They take the lowest calculated coverage, which can be below the measured one. In r²SCAN+rVV10, eight changes of a work function, ionisation energy or electron affinity were off by a mean 38% (0.51 eV, against a mark of 25%), and 11 of 12 measured signs were right. The largest error was 87% (2.6 eV), for O on diamond, where the search found a rebuilt layer that the real surface needn't have. Against nine measured enthalpies of reactions among main-group gases, the bare electronic energies were off by a mean 2% (0.16 eV) in r²SCAN+rVV10, 8% in RPBE, 5% in rev-vdW-DF2 and 2% in HSE06. Against four of tungsten's fluorides, which also lack spin–orbit coupling, r²SCAN+rVV10 overbound by a mean 7% (0.9 eV). Removal energies haven't been checked against measurements, and aren't etch rates. They can jump by several eV between coverages, with how well the hole heals. Of about 1,600 whose remaining atoms another calculation also reached, a fifth were over 10% lower with the rest in its lowest known form. RPBE's removal energies can be far below the others'. In one test each on Si, TiN and HfO₂, relaxing the slabs in RPBE at its own volume raised them by 1, 5 and 19% (up to 0.65 eV), which closed under a fifth of that difference. A second search, twice as hard and from another seed, ended over 0.05 eV a cell above or below the first in 3 of 78 plain overlayers, and in 33 of 76 rebuilt layers. Those 33 differed by a median 3% of the mean reaction energy (0.04 eV), and four by over 10%. On the same structures and one k-point, VASP differed from our DFT code by a mean 0.7% in both 173 reaction energies (0.01 eV) and 100 removal energies (0.03 eV). ", "doubts": ["Some of these results are doubtful; see the notes after them."], "lowest_structure_in_r²SCAN+rVV10": "The added atoms lie on the surface, and break none of its back bonds. These changes count from a shifted, turned or mirrored copy of the starting surface, which is nearer to this structure.", "reaction_energies_eV (negative is downhill)": [{"reaction": "1/2 H₂(g) → H(surface)", "mean_from_the_starting_surface": {"r²SCAN+rVV10": -0.85, "RPBE": -0.64, "rev-vdW-DF2": -0.74}, "methods_on_its_sign": "they agree", "mean_from_1_to_2_in_the_cell": {"r²SCAN+rVV10": -0.87, "RPBE": -0.66, "rev-vdW-DF2": -0.75}}, {"reaction": "H(g) → H(surface)", "mean_from_the_starting_surface": {"r²SCAN+rVV10": -3.19, "RPBE": -2.93, "rev-vdW-DF2": -3.17}, "methods_on_its_sign": "they agree"}], "taking_off_an_atom": {"about": "The energy to take one atom of the surface into the gas, alone or with ligands from within 5 Å. PET-MAD-S ranked up to 12 unlike atoms that have enough within that reach, mostly with only their own and the nearest others, and DFT relaxed what the easiest of those left behind. That had no further search, so each value is an upper bound on its reaction's energy in this cell. A lone atom was taken from a modified site. Bonds and moves are net changes, since a like atom can drop into the hole. Only these products were tried.", "from_this_surface": [{"leaves_as": "Mo(g)", "its_unpaired_electrons_in_r²SCAN+rVV10": 6, "energy_eV": {"r²SCAN+rVV10": 6.63, "RPBE": 6.13, "rev-vdW-DF2": 7.28}, "methods_on_the_sign": "they agree", "bonds_cut": {"Mo–Mo": 6, "Mo–H": 1}, "net_bonds_gained_by_the_rest": {"Mo–Mo": -3, "Mo–H": 1}, "atoms_tried": 1, "largest_move_of_the_rest_Å": 2.14, "doubts": ["Some of these results are doubtful; see the notes after them."], "with_the_rest_in_its_lowest_known_form": {"about": "Another calculation reached a lower structure of the remaining atoms, by taking Mo off the surface with added H (2 in the cell), in another structure of that surface. Getting there from this one may take several hops, which weren't calculated.", "energy_eV": {"r²SCAN+rVV10": 6.51, "RPBE": 6.03, "rev-vdW-DF2": 7.21}, "doubts": ["Some of these results are doubtful; see the notes after them."], "notes_on_the_results": {"doubts": ["It's magnetic in r²SCAN+rVV10 (11.4 μB over all atoms) but hardly or not at all in RPBE, so that may be r²SCAN's known excess of magnetism."]}}, "notes_on_the_results": {"doubts": ["It's magnetic in r²SCAN+rVV10 (11.4 μB over all atoms) but hardly or not at all in RPBE, so that may be r²SCAN's known excess of magnetism."]}}], "from_the_starting_surface": [{"leaves_as": "Mo(g)", "its_unpaired_electrons_in_r²SCAN+rVV10": 6, "energy_eV": {"r²SCAN+rVV10": 6.42, "RPBE": 5.95, "rev-vdW-DF2": 7.12}, "methods_on_the_sign": "they agree", "bonds_cut": {"Mo–Mo": 6}, "atoms_tried": 3, "largest_move_of_the_rest_Å": 0.22, "doubts": ["Some of these results are doubtful; see the notes after them."], "notes_on_the_results": {"doubts": ["It's magnetic in r²SCAN+rVV10 (11.4 μB over all atoms) but hardly or not at all in RPBE, so that may be r²SCAN's known excess of magnetism."]}}]}, "the_modified_layer": {"about": "All in r²SCAN+rVV10, as means over each group. For the surface's own atoms, two numbers are the values before and after the modification. Bonds are judged by distance. A back bond joins two of the starting surface's atoms, other than H and terminal groups, and counts as broken once it's 25% longer or another atom has gone into it. ICOHP (more negative for a stronger covalent bond, and not a bond energy) and the bond order ICOBI come from our DFT code's own, still provisional projection, and compare only between bonds of the same elements. Bader's charges are left out where their basins are in doubt. Löwdin's depend on the projection, and show only trends.", "added_atoms": [{"atoms": "2 H, bonded to 2 Mo", "height_over_those_Å": 1.41, "Bader_charge_e": -0.48, "Löwdin_charge_e": -0.27, "H–Mo": {"length_Å": 1.911, "ICOHP_eV": -2.07, "ICOBI": 0.33}}], "lowest_and_highest_added_atom_over_the_starting_top_Å": [1.47, 1.47], "mean_distance_to_the_nearest_like_added_atom_Å": {"H": 4.44}, "the_surface's_atoms": [{"atoms": "4 Mo, bonded to 1 H of the added atoms", "rise_Å": 0.06, "Bader_charge_e": [-0.1, 0.17], "change_of_Löwdin_charge_e": 0.14, "back_bonds_an_atom": {"before": 6.0, "kept": 6.0}, "kept_back_bonds": {"to": "Mo", "length_Å": [2.713, 2.729], "ICOHP_eV": [-2.18, -2.1], "ICOBI": [0.605, 0.595]}}], "broken_back_bonds_in_the_cell": 0, "the_cell's_net_and_summed_absolute_moments_μB": {"before": [6.67, 10.8], "after": [6.68, 10.8], "note": "9.0 of that last sum lies on the held atoms at the slab's back, and not in the modified layer."}}, "levels_eV": {"work_function_before_and_after": {"r²SCAN+rVV10": [4.15, 4.42], "RPBE": [3.91, 4.19], "rev-vdW-DF2": [4.36, 4.61]}, "its_change": {"r²SCAN+rVV10": 0.27, "RPBE": 0.29, "rev-vdW-DF2": 0.25}}, "other_structures": {"others_that_r²SCAN+rVV10_relaxed_to_within_0.01_to_0.2_eV_a_cell": 2}, "structure": {"about": "Relaxed in r²SCAN+rVV10, in Cartesian Å, and without its 32 deepest atoms.", "cell": [[8.893, 0.0, 0.0], [0.0, 8.893, 0.0], [0.0, 0.0, 29.0]], "added": ["H 1.11 5.56 12.77", "H 5.56 5.56 12.77"], "others": ["Mo 0.12 6.39 11.37", "Mo 2.10 4.73 11.37", "Mo 4.57 6.39 11.37", "Mo 6.55 4.73 11.37", "Mo 2.20 0.24 11.29", "Mo 0.03 1.99 11.29", "Mo 6.64 0.24 11.29", "Mo 4.47 1.99 11.29", "Mo 8.89 8.87 9.86", "Mo 4.45 8.87 9.86", "Mo 2.22 2.24 9.86", "Mo 6.67 2.24 9.86", "Mo 2.23 6.68 9.84", "Mo 4.44 4.43 9.84", "Mo 8.89 4.43 9.84", "Mo 6.67 6.68 9.84", "Mo 2.22 4.45 8.27", "Mo 0.00 6.67 8.27", "Mo 6.67 4.45 8.27", "Mo 4.45 6.67 8.27", "Mo 2.22 0.00 8.27", "Mo 8.89 2.22 8.27", "Mo 4.44 2.22 8.27", "Mo 6.67 0.00 8.27"]}, "notes_on_the_results": {"doubts": ["It's magnetic in r²SCAN+rVV10 (10.8 μB over all atoms) but hardly or not at all in RPBE, so that may be r²SCAN's known excess of magnetism.", "Of the starting surface: It's magnetic in r²SCAN+rVV10 (10.8 μB over all atoms) but hardly or not at all in RPBE, so that may be r²SCAN's known excess of magnetism."]}, "run_times": ["r²SCAN+rVV10 relaxation of the starting surface in our DFT code, with other functionals' single points (56 atoms): 2,791 s on 32 vCPUs (AMD EPYC).", "r²SCAN+rVV10 relaxations of a gas in our DFT code, with other functionals' single points, 3 runs (1 to 2 atoms): 29 to 924 s each on 8 vCPUs (AMD EPYC).", "r²SCAN+rVV10 relaxations with the treatment undone, in our DFT code (56 atoms): 2,597 s on 32 vCPUs (AMD EPYC 9755).", "r²SCAN+rVV10 relaxations of the surfaces that products leave behind, in our DFT code, with other functionals' single points, 2 runs (55 to 57 atoms): 1,841 to 2,301 s each on 32 vCPUs (AMD EPYC, Intel Xeon 6975P-C).", "basin hopping on the learned potentials PET-MAD-XS and PET-MAD-S (1.6), 2 runs (58 atoms): 454 to 712 s each on 16 vCPUs (AMD EPYC, Intel Xeon).", "r²SCAN+rVV10 relaxations of a coverage's candidates in our DFT code, with other functionals' single points, 2 runs (58 atoms): 2,887 to 6,747 s each on 32 vCPUs (AMD EPYC, AMD EPYC 9755).", "relaxations with a learned potential, and not DFT, 2 runs (58 atoms): 1 s each on one shared H100."]}